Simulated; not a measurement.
{"title": "The residual resistivity of Ti (hcp) with H between the sites, 3.1 for each 100 of all its sites", "composition, at.%": {"Ti": 97.0, "H": 3.0}, "the perfect crystal": "Ti (hcp), P6_3/mmc (194)", "series": ["The residual resistivity of Ti (hcp) with H between the sites", "The residual resistivity of Ti (hcp) with defects, about 3 for each 100 of all the crystal's sites", "The residual resistivity of conductors with H between the sites, about 3 for each 100 of all the crystal's sites"], "method": "The Kubo–Greenwood formula, summed by our own script on the levels and velocities of plane-wave PAW DFT in VASP 6.6.1, in r²SCAN, PBEsol and LDA, all on structures that PBEsol relaxed at 400 eV on 2×2×2 k-points. Each method has one self-consistent run on each cell, on 8 other inequivalent k-points, at 400 eV, with a Gaussian smearing of 0.1 eV and the PBE PAW datasets H and Ti_pv. The runs have no spin, and no moments were tried. A periodic cell conducts perfectly by itself, so each one's conductivity, as a mean over directions, was summed with an added scattering rate η of 0.1 to 0.5 eV (a Lorentzian's half width), and fitted to 1/(ρ + aη) + cη. The result is the cells' mean ρ, and the extrapolation is our own. The atoms are at rest, so it leaves out phonons, as well as grain boundaries, surfaces, spin–orbit coupling and localisation beyond the cell.", "structures found by": "Three supercells of different shapes each had 192 Ti sites. In each, 6 H atoms were put at random, but at least 2.1 Å apart, on images of one place. That place is the lowest that the learned potential PET-MAD found for a lone one, by relaxing it from 4 holes and points between neighbours. Each cell was shaken and relaxed on PET-MAD, and PBEsol then relaxed its atoms and its cell. The disorder is frozen in, and wasn't annealed. We didn't calculate whether the crystal would hold so much, or would hold it in this form, so a real film may instead have other defects, clusters or a second phase.", "our tests": "We compared about 680 of our results with about 3 defects for each 100 sites, in PBEsol, with the dilute limit by another method and program, which they needn't match exactly. In hosts with ample carriers, about 530 defects with no spin gave a median of 0.99 times that limit, with four fifths between 0.78 and 1.22 times, and all between 0.3 and 2.5. Another 70 weak scatterers, whose limit is under 5 µΩ·cm, gave 0.8 to 2.3 times, and 34 that were run with spin 0.2 to 1.9. In semimetals and other hosts with few carriers, 46 gave 0.1 to 3.3 times. That leaves out the cases that we call unresolved and ten whose guests lay in another place, and no larger amount was compared. The functionals share these errors, so their spread is no bound on them.", "lab check": "This method narrowly passed its lab check on crystals. r²SCAN (or PBEsol, for three with moments) was off by a factor of 1.32 on average, where our limit for passing is 1.35, against the measured residual resistivities of 21 crystals with 2 to 26% of vacancies or solutes. It gave 0.6 to 1.3 times the measured value, but 3.5 times for one nitride whose perfect crystal is unstable. It put in the right order all ten pairs that differ only in amount, and whose measured values differ by over 20%. None had interstitials or exchanged atoms, and none was of NiAl, TiN, Ru, Mo, Rh or Ir.", "doubts": ["Some of these results are doubtful; see the notes after them."], "the methods' range, as % of their mean": 29, "each element's rough share of the states at the Fermi level within the atoms' spheres, in r²SCAN, %": {"Ti": 100, "H": 0}, "the first cell": {"vectors, Å": [[11.623, 0.003, 9.195], [-5.816, -10.029, 9.196], [5.81, -10.026, -9.196]], "atoms, Å": [["H", 5.8, -15.03, 11.49], ["H", 11.62, -10.02, 0.0], ["H", 4.35, -12.54, 2.3], ["H", 1.45, -2.51, 2.3], ["H", 10.16, -12.54, 2.3], ["H", 1.45, -12.53, 6.9], ["Ti", 1.44, -15.87, 1.14], ["Ti", 2.91, -16.7, 3.45], ["Ti", 0.0, -13.38, 1.14], ["Ti", 1.44, -14.2, 3.45], ["Ti", -0.04, -13.39, 5.74], ["Ti", 1.45, -14.24, 8.05], ["Ti", -1.47, -10.86, 5.75], ["Ti", -0.04, -11.67, 8.06], ["Ti", -2.91, -8.36, 5.75], ["Ti", -1.46, -9.19, 8.06], ["Ti", 2.89, -18.39, 1.15], ["Ti", 4.36, -19.21, 3.46], ["Ti", 4.36, -15.88, 5.75], ["Ti", 5.81, -16.69, 8.04], ["Ti", 2.86, -13.4, 1.14], ["Ti", 4.36, -14.24, 3.44], ["Ti", 2.94, -13.4, 5.74], ["Ti", 4.36, -14.2, 8.05], ["Ti", 1.44, -10.86, 1.14], ["Ti", 2.86, -11.67, 3.45], ["Ti", 1.44, -10.83, 5.75], ["Ti", 2.94, -11.67, 8.05], ["Ti", 1.45, -10.87, 10.35], ["Ti", 2.9, -11.7, 12.65], ["Ti", -0.01, -8.36, 1.15], ["Ti", 1.45, -9.18, 3.44], ["Ti", 0.0, -8.36, 5.74], ["Ti", 1.45, -9.17, 8.05], ["Ti", 0.0, -8.36, 10.35], ["Ti", 1.45, -9.19, 12.65], ["Ti", -1.46, -5.85, 5.74], ["Ti", -0.01, -6.68, 8.05], ["Ti", 4.35, -15.9, 1.14], ["Ti", 5.8, -16.71, 3.45], ["Ti", 2.9, -13.37, -3.45], ["Ti", 4.36, -14.2, -1.15], ["Ti", 7.26, -15.89, 5.74], ["Ti", 8.72, -16.71, 8.03], ["Ti", 5.85, -13.4, 1.14], ["Ti", 7.26, -14.21, 3.46], ["Ti", 5.8, -13.38, 5.74], ["Ti", 7.26, -14.19, 8.04], ["Ti", 5.81, -13.34, 10.34], ["Ti", 7.29, -14.17, 12.65], ["Ti", 4.35, -10.86, -3.43], ["Ti", 5.81, -11.69, -1.15], ["Ti", 4.35, -10.83, 1.15], ["Ti", 5.85, -11.67, 3.46], ["Ti", 4.36, -10.86, 5.74], ["Ti", 5.8, -11.68, 8.04], ["Ti", 4.36, -10.87, 10.35], ["Ti", 5.81, -11.68, 12.65], ["Ti", 2.9, -8.36, -3.45], ["Ti", 4.36, -9.18, -1.16], ["Ti", 2.91, -8.36, 1.14], ["Ti", 4.36, -9.17, 3.46], ["Ti", 2.89, -8.36, 5.74], ["Ti", 4.36, -9.19, 8.05], ["Ti", 2.9, -8.36, 10.34], ["Ti", 4.36, -9.18, 12.64], ["Ti", 8.72, -18.39, 5.73], ["Ti", 10.16, -19.2, 8.04], ["Ti", 1.45, -5.87, 1.14], ["Ti", 2.9, -6.68, 3.45], ["Ti", 1.45, -5.87, 5.75], ["Ti", 2.91, -6.68, 8.05], ["Ti", 7.26, -15.88, 1.14], ["Ti", 8.72, -16.7, 3.45], ["Ti", -0.04, -3.37, 1.14], ["Ti", 1.46, -4.21, 3.45], ["Ti", 5.8, -13.37, -3.45], ["Ti", 7.26, -14.2, -1.17], ["Ti", 10.16, -15.89, 10.33], ["Ti", -0.01, -16.71, 3.44], ["Ti", 8.71, -13.38, 5.75], ["Ti", 10.17, -14.19, 8.04], ["Ti", 8.72, -13.37, 10.34], ["Ti", -1.47, -14.19, 3.44], ["Ti", 7.26, -10.86, 1.14], ["Ti", 8.67, -11.67, 3.46], ["Ti", 7.26, -10.86, 5.77], ["Ti", 8.72, -11.69, 8.05], ["Ti", 7.26, -10.87, 10.34], ["Ti", 8.72, -11.69, 12.65], ["Ti", 7.26, -10.87, 14.94], ["Ti", -2.9, -11.68, 8.06], ["Ti", 5.81, -8.36, -3.45], ["Ti", 7.26, -9.18, -1.16], ["Ti", 5.8, -8.37, 1.14], ["Ti", 7.26, -9.2, 3.46], ["Ti", 5.81, -8.36, 5.75], ["Ti", 7.26, -9.18, 8.05], ["Ti", 5.81, -8.36, 10.34], ["Ti", 7.27, -9.18, 12.64], ["Ti", 5.8, -8.36, 14.94], ["Ti", -4.36, -9.18, 8.04], ["Ti", 4.35, -5.85, -3.46], ["Ti", 5.81, -6.67, -1.15], ["Ti", 4.36, -5.85, 1.14], ["Ti", 5.81, -6.68, 3.45], ["Ti", 4.35, -5.86, 5.74], ["Ti", 5.81, -6.68, 8.04], ["Ti", 4.36, -5.87, 10.34], ["Ti", 5.81, -6.67, 12.64], ["Ti", 10.17, -15.88, 5.75], ["Ti", 11.62, -16.7, 8.04], ["Ti", -2.91, -13.38, 5.75], ["Ti", 4.36, -4.18, -1.16], ["Ti", 2.94, -3.37, 1.15], ["Ti", 4.37, -4.18, 3.45], ["Ti", 2.91, -3.35, 5.74], ["Ti", 4.36, -4.17, 8.04], ["Ti", 8.67, -13.4, 1.14], ["Ti", 10.17, -14.23, 3.45], ["Ti", 1.45, -0.8, 1.15], ["Ti", 2.94, -1.64, 3.46], ["Ti", 7.26, -10.87, -3.44], ["Ti", 8.71, -11.7, -1.15], ["Ti", 0.0, -18.39, 1.14], ["Ti", 7.26, -9.17, -5.74], ["Ti", 11.62, -13.37, 5.74], ["Ti", 1.44, -14.2, -1.16], ["Ti", 10.13, -10.85, 1.15], ["Ti", 11.66, -11.67, 3.46], ["Ti", 10.17, -10.87, 5.75], ["Ti", 11.61, -11.69, 8.05], ["Ti", 10.17, -10.87, 10.35], ["Ti", 0.0, -11.68, 3.46], ["Ti", 8.71, -8.36, -3.46], ["Ti", 10.13, -9.15, -1.15], ["Ti", 8.7, -8.35, 1.15], ["Ti", 10.18, -9.17, 3.46], ["Ti", 8.71, -8.37, 5.74], ["Ti", 10.17, -9.19, 8.05], ["Ti", 8.72, -8.36, 10.34], ["Ti", -1.45, -9.18, 3.45], ["Ti", 1.44, -15.89, 5.73], ["Ti", 8.7, -6.68, -1.16], ["Ti", 7.27, -5.86, 1.15], ["Ti", 8.71, -6.68, 3.45], ["Ti", 7.26, -5.86, 5.74], ["Ti", 8.72, -6.68, 8.04], ["Ti", 7.27, -5.85, 10.34], ["Ti", 8.72, -6.68, 12.64], ["Ti", 13.07, -15.88, 5.74], ["Ti", 2.9, -16.7, -1.15], ["Ti", 5.81, -3.36, 1.14], ["Ti", 7.27, -4.16, 3.45], ["Ti", 5.81, -3.35, 5.74], ["Ti", 7.26, -4.17, 8.03], ["Ti", 11.65, -13.4, 1.15], ["Ti", 13.09, -14.2, 3.45], ["Ti", -1.45, -10.86, 10.36], ["Ti", 5.81, -1.66, 3.45], ["Ti", 10.17, -10.87, -3.43], ["Ti", 11.63, -11.73, -1.15], ["Ti", 13.07, -10.86, 5.76], ["Ti", 2.9, -11.69, -1.14], ["Ti", 11.61, -8.33, 1.15], ["Ti", 13.07, -9.18, 3.46], ["Ti", 11.62, -8.37, 5.76], ["Ti", 1.45, -9.18, -1.14], ["Ti", 10.13, -5.88, 1.15], ["Ti", 11.62, -6.7, 3.46], ["Ti", 10.16, -5.86, 5.74], ["Ti", 11.62, -6.67, 8.05], ["Ti", 10.17, -5.85, 10.34], ["Ti", 0.01, -6.67, 3.45], ["Ti", 2.89, -13.37, 10.34], ["Ti", 10.13, -4.15, 3.45], ["Ti", 8.71, -3.34, 5.75], ["Ti", 10.17, -4.17, 8.03], ["Ti", 8.72, -3.35, 10.34], ["Ti", -1.46, -4.17, 3.45], ["Ti", 7.26, -0.84, 5.75], ["Ti", 8.73, -1.67, 8.05], ["Ti", 13.12, -10.88, 1.15], ["Ti", 14.53, -11.68, 3.47], ["Ti", 5.81, -18.39, 5.75], ["Ti", 13.12, -9.16, -1.15], ["Ti", 14.54, -8.35, 1.15], ["Ti", 4.36, -9.19, -5.74], ["Ti", 7.29, -15.9, 10.34], ["Ti", 14.53, -6.67, 3.45], ["Ti", 13.07, -5.85, 5.75], ["Ti", 2.91, -6.67, -1.15], ["Ti", 11.62, -3.35, 5.74], ["Ti", 1.45, -4.17, -1.15], ["Ti", 4.35, -10.87, 14.95], ["Ti", 11.63, -1.66, 8.05], ["Ti", 15.97, -10.87, 1.15], ["Ti", 5.78, -11.67, -5.74]]}, "notes_on_the_results": {"doubts": ["In r²SCAN, PBEsol and LDA a higher range of η moves the value by over 20%.", "The perfect crystal should give zero, but gives 4.4 µΩ·cm in r²SCAN, 6.5 µΩ·cm in PBEsol and 6.9 µΩ·cm in LDA, as the fit can take low transitions between a crystal's own bands for scattering. So the method may not resolve this value, which could be much too high."]}, "run_times": ["relaxations with the learned potential PET-MAD, and not DFT, 5 runs (57 to 198 atoms): 21 to 35 s each on 4 vCPUs (AMD EPYC, Intel Xeon).", "PBEsol relaxation, in VASP, 8 runs (192 to 198 atoms): 901 to 3,819 s each on 32 vCPUs (AMD EPYC, Intel Xeon).", "r²SCAN single point with optical matrix elements, in VASP, 6 runs (192 to 198 atoms): 4,012 to 9,488 s each on 32 vCPUs (AMD EPYC, Intel Xeon).", "PBEsol single point with optical matrix elements, in VASP, 6 runs (192 to 198 atoms): 3,166 to 5,226 s each on 32 vCPUs (AMD EPYC).", "LDA single point with optical matrix elements, in VASP, 6 runs (192 to 198 atoms): 2,793 to 5,045 s each on 32 vCPUs (AMD EPYC, Intel Xeon)."]}